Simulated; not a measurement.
{"property": "formation energy and charge levels of a defect in a 2D semiconductor or insulator", "host": "monolayer InSe (GaSe type)", "formula": "InSe", "defect": "Mo on a site of Se", "symbol": "Mo_Se", "series": ["Atoms on a site of Se, in monolayer InSe, with what is put in changing", "Monolayers with Mo on the site of an anion, with the host changing"], "method": "Plane-wave PAW DFT in our DFT code, on a free-standing monolayer that repeats only in its plane, with no symmetry and no vibrations. r²SCAN+rVV10 made 135 rough relaxations in a cell of 36 sites at one k-point, from different sites, remade bonds, random moves and net spins, and from the lowest neutral shapes among 120 relaxations in a learned potential. The search had no starts from the learned potential PET-MAD. In 3,051 other cases its starts gave a neutral form over 0.1 eV (4% of a typical gap) below the other first starts' in 1.0%, and such a form of another defect in 2.4%. That test covered only neutral states. r²SCAN+rVV10 relaxed the lowest few at each charge in the main cell of 144 sites at Γ, and HSE06, which has no dispersion here, relaxed the lowest few of those, and each charge's shape at the next. r²SCAN+rVV10 also tried HSE06's lowest. rev-vdW-DF2 relaxed only r²SCAN+rVV10's lowest, or failing that HSE06's. Each of these three functionals has its own lattice, which is held. Forces were brought under 0.025 eV/Å. The charges from −2 to +2 were tried. The screened hybrid is a single point on HSE06's structure. It is r²SCAN with a share of exact exchange that follows the sheet's calculated screening, from 14% at short range to 100% at long range. Spin–orbit coupling is only in the values that name it, which are single points with any moment along the normal. Each listed charge's lowest state in the main cell was tested by our DFT code's search for lower electronic states. A charged cell is corrected to a lone defect by our own form of the dielectric-slab correction (after Komsa and others, Phys. Rev. X 4, 031044), with r²SCAN+rVV10's static polarisabilities and the far atoms' potentials.", "lab_check_and_known_error": "This kind missed its lab check for levels, sites and ionisation energies, and passed it for the type of doping. The levels were measured by tunnelling in Mo and W dichalcogenides on substrates, while these sheets are free, and are themselves uncertain by 0.1 to 0.35 eV. With spin–orbit shifts added, HSE06's one-electron levels missed 21 measured depths by 0.30 eV on average (14% of the gap, against a mark of 10%), mostly by being shallower, and ordered 87% of clearly different pairs rightly. Its charge transition levels missed 12 by 0.29 eV (15%), the screened hybrid's by 0.27 (14%), and both ordered only 55% rightly. HSE06 had the measured type of doping in 24 of 26 cases, and the site, shape or spin in 10 of 14, some of them measured on thicker crystals, and two hosts' ionisation energies missed by 3% on average. Before doubtful measurements were set aside those were 25 of 29, 10 of 15 and, for three hosts, 6%. No formation energy was checked against a measurement. In r²SCAN+rVV10, and mostly in Mo and W dichalcogenides, a cell about twice as large moved formation energies and levels by 0.02 eV on average (under 1% of the mean energy or gap), though a shallow carrier's can move by 0.2. In that functional VASP repeated 49 formation energies to 0.02 eV on average (0.7% of their mean size), and 99 levels to under 0.01 eV (0.3% of the gap). In 59 cases from across this kind, a search with three times the starts found an HSE06 state that was over 0.1 eV lower (4% of a typical gap) at 10 of 195 charges, by up to 0.85 eV, though at none in a Mo or W dichalcogenide.", "definitions": "A defect counts as named while its guests stay near their sites and no other atom leaves its own by most of a bond. Other defects of the same atoms, such as swaps, weren't searched in full. Charge transition levels are thermodynamic, between the lowest shapes and spins found at each charge, and include the weakly screened energy of charging a sheet in vacuum. Of the band gaps, only the screened hybrid's and G₀W₀'s have that energy too, so a level just beyond another method's edge (a negative depth) can be inside a free sheet's gap. The screened hybrid's depths can be a few tenths of an eV too large, as its gap is mostly wider than G₀W₀'s and lacks spin–orbit coupling. A substrate or a dielectric would narrow the gap, and make donors and acceptors shallower. A carrier spreads over the cell if its mean weight on the outer half of the atoms is over 60% of that on all. A charge that is only such a carrier isn't counted, and a method that doesn't hold a charge has no value for its levels. A defect that is positive at mid-gap acts as a donor, and one that is negative as an acceptor, while a neutral one may still be a deep trap. There two charges are given where a level lies within 0.1 eV, and a neutral defect's spread carrier counts as given up. The screening length is 2π times the in-plane polarisability. One-electron levels are Kohn–Sham eigenvalues above that method's valence band, aligned by the far atoms with no charge correction. They're among the ten bands on either side of the last filled one, less those that spread over the cell. Without spin or spin–orbit coupling each holds two electrons. HSE06's solid reservoirs have r²SCAN+rVV10's cells, which are scaled to its own minimum unless they hold layers, chains or molecules. In a limit that is rich in one of the host's elements, the monolayer sets the other's, and no further compound is considered. A method in which the monolayer is unstable against its elements has no such limits. Heights count from the bent sheet, and nearest atoms are in Å from the defect's middle, with z along the normal. Moments are Hirshfeld's. A small v is a vacancy.", "notes": ["At the charge -2, HSE06 didn't hold a further electron at the defect, though a run held it with the same atoms as another defect.", "In the screened hybrid the charge +2 isn't listed as stable, since it's the lowest only at Fermi levels where the perfect sheet itself traps carriers, or within 0.05 eV of those."], "host_values": {"lattice_constants_Å": {"HSE06": [4.039], "r²SCAN+rVV10": [4.007], "rev-vdW-DF2": [4.049]}, "bonds_in_HSE06_Å": {"In–Se": [2.65], "In–In": [2.8]}, "band_gap_eV": {"HSE06": 2.27, "screened hybrid": 3.18, "r²SCAN+rVV10": 2.07, "rev-vdW-DF2": 1.46, "r²SCAN+rVV10 with spin–orbit coupling": 2.05, "G₀W₀ from r²SCAN, on HSE06's structure": 3.02}, "valence_band_from_the_vacuum_eV": {"HSE06": -6.43, "screened hybrid": -6.95, "r²SCAN+rVV10": -6.27, "rev-vdW-DF2": -6.16, "r²SCAN+rVV10 with spin–orbit coupling": -6.24}, "static_screening_length_in_r²SCAN+rVV10_Å": 40.1, "carriers_trapped_by_the_perfect_sheet": {"about": "In the same cells and methods, the sheet with no defect was searched for a pair of holes or of electrons that traps itself, from joined atoms and broken bonds, and in HSE06 for a single carrier, from a few distortions. A positive depth means that they are lower trapped than in the band, and a negative one that the state is metastable. No barrier to trapping was calculated, and none of this was checked against a measurement.", "states": [{"carriers": "a hole", "structure_in_HSE06": "No bond is made or broken. The largest moment is 0.09 μB, on Se.", "transition": "(+1/0)", "above_the_valence_band_eV": {"HSE06": -0.24, "screened hybrid": 0.2}}, {"carriers": "two holes", "structure_in_HSE06": "One In lies 1.09 Å outwards from a site of In, with 3 Se at 2.52 Å. One In lies 1.09 Å outwards from a site of In, with 3 Se at 2.52 Å. Those two sites are 2.80 Å apart, one above the other.", "transition": "(+2/0)", "above_the_valence_band_eV": {"HSE06": -0.41, "screened hybrid": -0.05, "r²SCAN+rVV10": -0.74}}]}, "formation_energy_eV_per_formula_unit": {"HSE06": -1.29, "r²SCAN+rVV10": -1.2, "rev-vdW-DF2": -0.89}}, "formation_energy_when_neutral_eV": {"from bcc Mo and solid Se (P3_121)": {"HSE06": 5.64, "r²SCAN+rVV10": 5.91, "rev-vdW-DF2": 5.99}, "on the two limits": "They are lower bounds, since a guest's own compounds with the host's elements may form first, which can raise them by several eV.", "In-rich, with Mo from bcc Mo": {"HSE06": 4.35, "r²SCAN+rVV10": 4.71, "rev-vdW-DF2": 5.1}, "Se-rich, with Mo from bcc Mo": {"HSE06": 5.64, "r²SCAN+rVV10": 5.91, "rev-vdW-DF2": 5.99}}, "charge_with_the_Fermi_level_at_mid_gap": {"HSE06": "0", "screened hybrid": "0", "r²SCAN+rVV10": "0", "rev-vdW-DF2": "0"}, "charges_stable_within_the_gap": {"HSE06": [1, 0, -1], "screened hybrid": [1, 0, -1]}, "charge_transition_levels": [{"transition": "(+2/+1)", "from_the_vacuum_eV": {"HSE06": -6.65, "screened hybrid": -6.86, "r²SCAN+rVV10": -6.71, "rev-vdW-DF2": -6.55, "r²SCAN+rVV10 with spin–orbit coupling": -6.7}, "above_the_valence_band_eV": {"HSE06": -0.22, "screened hybrid": 0.08, "r²SCAN+rVV10": -0.44, "rev-vdW-DF2": -0.4, "r²SCAN+rVV10 with spin–orbit coupling": -0.46}, "below_the_conduction_band_eV": {"HSE06": 2.49, "screened hybrid": 3.09, "r²SCAN+rVV10": 2.51, "rev-vdW-DF2": 1.86, "r²SCAN+rVV10 with spin–orbit coupling": 2.51}, "notes_on_the_results": {"caution": ["In HSE06 and the screened hybrid the perfect sheet's own level for trapped holes is deeper than this one or within 0.2 eV of it, so in this step the defect holds them little better, if at all."]}}, {"transition": "(+1/0)", "from_the_vacuum_eV": {"HSE06": -5.81, "screened hybrid": -5.89, "r²SCAN+rVV10": -5.89, "rev-vdW-DF2": -5.99, "r²SCAN+rVV10 with spin–orbit coupling": -5.88}, "above_the_valence_band_eV": {"HSE06": 0.62, "screened hybrid": 1.06, "r²SCAN+rVV10": 0.38, "rev-vdW-DF2": 0.17, "r²SCAN+rVV10 with spin–orbit coupling": 0.36}, "below_the_conduction_band_eV": {"HSE06": 1.65, "screened hybrid": 2.12, "r²SCAN+rVV10": 1.69, "rev-vdW-DF2": 1.29, "r²SCAN+rVV10 with spin–orbit coupling": 1.69}}, {"transition": "(0/-1)", "from_the_vacuum_eV": {"HSE06": -4.46, "screened hybrid": -4.51, "r²SCAN+rVV10": -4.55, "rev-vdW-DF2": -4.84, "r²SCAN+rVV10 with spin–orbit coupling": -4.54}, "above_the_valence_band_eV": {"HSE06": 1.98, "screened hybrid": 2.43, "r²SCAN+rVV10": 1.72, "rev-vdW-DF2": 1.32, "r²SCAN+rVV10 with spin–orbit coupling": 1.7}, "below_the_conduction_band_eV": {"HSE06": 0.29, "screened hybrid": 0.75, "r²SCAN+rVV10": 0.35, "rev-vdW-DF2": 0.14, "r²SCAN+rVV10 with spin–orbit coupling": 0.35}}], "agreement_of_the_methods": "HSE06, r²SCAN+rVV10 and rev-vdW-DF2 agree on the sign of the formation energy from the elements, and span 0.35 eV, or 6% of the largest. HSE06, screened hybrid, r²SCAN+rVV10 and rev-vdW-DF2 agree on its charge at mid-gap. From the vacuum, the 4 functionals' (+2/+1) levels span 0.31 eV, or 14% of HSE06's gap. From the vacuum, the 4 functionals' (+1/0) levels span 0.18 eV, or 8% of HSE06's gap. From the vacuum, the 4 functionals' (0/-1) levels span 0.38 eV, or 17% of HSE06's gap.", "states": [{"charge": 2, "method": "HSE06", "net_spin_μB": 4, "structure": "One In lies 0.77 Å inwards and 0.91 Å sideways from a site of In, with 2 Se at 2.67 and 2.76 Å, 2 In at 2.83 and 3.38 Å and 1 Mo at 2.92 Å. One Se lies 0.31 Å outwards and 1.24 Å sideways from a site of Se, with 1 Mo at 2.61 Å and 2 In at 2.63 and 2.68 Å. From it, that site's other neighbours are 1 In at 4.27 Å. One Mo lies 0.16 Å beyond the sheet's outer plane of atoms, with 3 Se at 2.61, 2.67 and 2.84 Å and 3 In at 2.92, 3.10 and 3.35 Å. A site of Se is empty, and around it In–In is 3.09 Å, against 4.04 Å in the perfect sheet. Of the host's atoms, these have drawn together: In–In from 4.04 to 3.09 Å. The sheet bends by 0.2 Å across the cell.", "largest_moments_μB": ["Mo 3.50", "In 0.12", "Se 0.07", "Se 0.06", "Se 0.06"], "Bader_charges_e": ["In +0.50", "Se -0.78", "Mo +0.77"], "one_electron_levels_in_the_gap_eV": {"HSE06": ["0.10: up, filled, 60% on Se, 36% on In", "1.76: up, empty, 60% on In, 35% on Se, 5% on Mo", "1.89: up, empty, 40% on In, 34% on Se, 26% on Mo", "2.14: up, empty, 55% on In, 34% on Se, 11% on Mo", "0.15: down, filled, 53% on Se, 43% on In, 5% on Mo", "1.50: down, empty, 56% on In, 22% on Se, 21% on Mo", "1.91: down, empty, 46% on In, 29% on Se, 25% on Mo", "2.05: down, empty, 46% on Se, 45% on In, 9% on Mo", "2.23: down, empty, 51% on In, 35% on Se, 14% on Mo"], "r²SCAN+rVV10 with spin–orbit coupling": ["0.13: filled", "1.06: empty", "1.41 (×2): empty", "1.47: empty", "1.67: empty", "1.78 (×2): empty", "2.00 (×2): empty"]}, "charge_correction_eV": 2.72, "nearest_atoms": ["In -1.46 -2.24 0.43", "Se 1.38 0.63 2.83", "Mo -1.02 -0.38 2.63", "Se -3.21 -2.17 2.46", "In -3.09 1.98 1.45", "In -0.01 2.22 1.27", "Se 0.34 -2.68 2.48", "In 2.37 -1.36 1.34", "In -1.46 -1.42 -2.28", "In 4.92 2.38 1.20", "In -3.43 -4.85 1.30", "In 0.50 -5.09 1.18", "In -3.48 -4.80 -1.57", "Se -5.33 1.02 2.57", "Se 4.45 -2.41 2.59", "In 0.55 -4.89 -1.64", "Se -3.43 4.40 2.57", "Se 0.46 4.45 2.59", "In -5.46 -1.24 1.26", "Se 4.54 4.48 2.66", "Se 6.57 1.02 2.67", "Se 0.73 -2.62 -3.01", "Se -3.66 -2.59 -3.01"], "next_states_found": [{"higher_by_eV": {"HSE06": 0.21}, "net_spin_μB": 6, "structure": "One Mo lies 0.07 Å inwards and 1.33 Å sideways from a site of Se, with 2 Se at 2.74 Å and 4 In at 2.90 (×2), 3.25 and 3.51 Å. The sheet bends by 0.2 Å across the cell."}, {"higher_by_eV": {"HSE06": 0.31}, "net_spin_μB": 6, "structure": "One In lies 0.75 Å inwards and 0.85 Å sideways from a site of In, with 2 Se at 2.70 Å, 1 In at 2.80 Å and 1 Mo at 2.91 Å. One Mo lies 1.09 Å sideways from a site of Se, with 2 Se at 2.84 Å and 3 In at 2.91 and 3.10 (×2) Å. Those two sites are 2.64 Å apart. The sheet bends by 0.2 Å across the cell."}]}, {"charge": 1, "method": "HSE06", "net_spin_μB": 5, "structure": "One Mo lies 0.21 Å outwards and 1.30 Å sideways from a site of Se, with 2 Se at 2.76 and 2.78 Å and 3 In at 2.88, 2.90 and 3.20 Å. Around a taken site of Se, In–In has closed from 4.04 to 3.47 Å. The sheet bends by 0.2 Å across the cell.", "largest_moments_μB": ["Mo 4.09", "In 0.19", "In 0.16", "Se 0.12", "Se 0.11"], "Bader_charges_e": ["Mo +0.48"], "one_electron_levels_in_the_gap_eV": {"HSE06": ["0.17: up, filled, 54% on Se, 38% on In, 8% on Mo", "0.27: down, filled, 47% on In, 47% on Se, 7% on Mo", "1.31: down, empty, 51% on In, 25% on Se, 24% on Mo", "1.89: down, empty, 46% on In, 27% on Mo, 27% on Se"], "r²SCAN+rVV10 with spin–orbit coupling": ["0.15: filled", "0.23: filled", "0.87: empty", "1.44: empty", "1.99 (×2): empty"]}, "charge_correction_eV": 0.7, "nearest_atoms": ["Mo 0.55 -0.34 2.68", "In -1.98 1.20 1.49", "Se 1.31 -3.00 2.52", "Se 3.23 0.40 2.51", "In 1.40 1.84 1.00", "In -0.83 -2.22 0.96", "In 3.44 -1.97 1.26", "Se -4.34 0.30 2.56", "Se -2.43 3.68 2.56"], "next_states_found": [{"higher_by_eV": {"HSE06": 0.04}, "net_spin_μB": 5, "structure": "One Mo lies 0.22 Å outwards and 1.12 Å sideways from a site of Se, with 2 Se at 2.89 Å and 3 In at 2.90 and 3.02 (×2) Å. Around a taken site of Se, In–In has closed from 4.04 to 3.35 Å. The sheet bends by 0.2 Å across the cell."}, {"higher_by_eV": {"HSE06": 0.23}, "net_spin_μB": 3, "structure": "One Mo lies 0.35 Å beyond the sheet's outer plane of atoms, in a hollow, with 2 Se at 2.57 and 2.63 Å and 3 In at 2.76, 2.84 and 3.54 Å. A site of Se is empty, and around it In–In is 3.18, 3.61 and 4.14 Å, against 4.04 Å in the perfect sheet. Of the host's atoms, these have drawn together: In–In from 4.04 to 3.18 Å. The sheet bends by 0.2 Å across the cell."}]}, {"charge": 0, "method": "HSE06", "net_spin_μB": 4, "structure": "One Mo lies 0.14 Å beyond the sheet's outer plane of atoms, in a hollow, with 2 Se at 2.72 Å and 4 In at 2.75 (×2), 3.15 and 3.47 Å. A site of Se is empty, and around it In–In is 3.27 (×2) and 4.43 Å, against 4.04 Å in the perfect sheet.", "largest_moments_μB": ["Mo 3.56", "Se 0.12", "Se 0.12", "In 0.06", "In 0.06"], "Bader_charges_e": ["Mo +0.46"], "one_electron_levels_in_the_gap_eV": {"HSE06": ["0.05: up, filled, 51% on Se, 31% on In, 17% on Mo", "0.25: up, filled, 49% on Mo, 29% on Se, 22% on In", "0.33: up, filled, 47% on Se, 38% on In, 15% on Mo", "0.35: down, filled, 50% on Se, 46% on In, 5% on Mo", "0.64: down, filled, 48% on In, 28% on Se, 24% on Mo", "2.05: down, empty, 46% on In, 30% on Se, 24% on Mo"], "r²SCAN+rVV10 with spin–orbit coupling": ["0.05: filled", "0.16: filled", "0.32: filled", "0.37: filled", "0.46: filled", "0.56: filled", "1.63: empty"]}, "nearest_atoms": ["Mo 0.61 -0.35 2.69", "In -1.93 1.12 1.56", "Se 1.27 -2.99 2.61", "Se 3.22 0.40 2.60", "In -0.99 -1.99 1.15", "In 1.23 1.85 1.15", "In 3.37 -1.94 1.33", "Se -4.40 0.29 2.58", "Se -2.45 3.67 2.58"]}, {"charge": -1, "method": "HSE06", "net_spin_μB": 3, "structure": "One Mo lies 0.41 Å outwards and 1.11 Å sideways from a site of Se, with 3 In at 2.61 and 2.83 (×2) Å and 2 Se at 2.88 Å. Around a taken site of Se, In–In has closed from 4.04 to 3.39 Å. The sheet bends by 0.2 Å across the cell.", "largest_moments_μB": ["Mo 3.08", "Se 0.06", "Se 0.06"], "Bader_charges_e": ["Mo +0.38"], "one_electron_levels_in_the_gap_eV": {"HSE06": ["0.05 (×2): up, filled, 52% on Se, 30% on In, 18% on Mo", "0.09: up, filled, 61% on Se, 36% on In", "0.23: up, filled, 41% on Se, 32% on Mo, 27% on In", "0.30: up, filled, 46% on Mo, 35% on Se, 19% on In", "0.46: up, filled, 39% on Se, 36% on In, 24% on Mo", "0.50: up, filled, 46% on Mo, 27% on In, 27% on Se", "0.10 (×2): down, filled, 65% on Se, 34% on In", "0.43: down, filled, 47% on In, 45% on Se, 7% on Mo", "0.88: down, filled, 43% on In, 28% on Mo, 28% on Se", "0.99: down, filled, 47% on In, 27% on Se, 25% on Mo"], "r²SCAN+rVV10 with spin–orbit coupling": ["0.08 (×3): filled", "0.12: filled", "0.17: filled", "0.29: filled", "0.38 (×2): filled", "0.42: filled", "0.60: filled", "0.73: filled", "0.82: filled", "0.92: filled"]}, "charge_correction_eV": 0.64, "nearest_atoms": ["Mo 0.00 0.00 2.94", "In -1.70 1.90 1.71", "In 1.69 1.90 1.70", "In -0.01 -1.09 0.57", "Se 1.87 -2.16 2.54", "Se -1.88 -2.16 2.53", "Se -2.01 4.47 2.67", "Se 2.00 4.48 2.67"], "next_states_found": [{"higher_by_eV": {"HSE06": 0.02}, "net_spin_μB": 3, "structure": "One Mo lies 0.25 Å outwards and 1.22 Å sideways from a site of Se, with 3 In at 2.70 (×2) and 2.88 Å and 2 Se at 2.86 Å. Around a taken site of Se, In–In has closed from 4.04 to 3.32 Å (×2). The sheet bends by 0.1 Å across the cell."}]}], "lowest_neutral_shapes_of_the_search": [{"method": "r²SCAN+rVV10, roughly, in the small cell", "above_the_lowest_eV": 0.0, "net_spin_μB": 4, "structure": "One Mo lies 0.21 Å outwards and 1.35 Å sideways from a site of Se, with 2 Se at 2.72 and 2.80 Å and 4 In at 2.76 (×2), 3.10 and 3.50 Å. Of the host's atoms, these have drawn together: In–In from 4.01 to 3.21 Å and In–In from 4.01 to 3.26 Å."}, {"method": "r²SCAN+rVV10, roughly, in the small cell", "above_the_lowest_eV": 0.18, "net_spin_μB": 4, "structure": "One Mo lies 0.24 Å outwards and 1.10 Å sideways from a site of Se, with 3 In at 2.81 and 2.84 (×2) Å and 2 Se at 2.83 and 2.97 Å. Around a taken site of Se, In–In has closed from 4.01 to 3.37 Å. The sheet bends by 0.1 Å across the cell."}, {"method": "r²SCAN+rVV10, roughly, in the small cell", "above_the_lowest_eV": 0.4, "net_spin_μB": 2, "structure": "One Mo lies 0.32 Å outwards and 1.28 Å sideways from a site of Se, with 2 Se at 2.66 and 2.71 Å and 3 In at 2.70, 2.77 and 3.00 Å. Around a taken site of Se, In–In has closed from 4.01 to 3.42 Å. Of the host's atoms, these have drawn together: In–In from 4.01 to 3.17 Å."}, {"method": "r²SCAN+rVV10, roughly, in the small cell", "above_the_lowest_eV": 0.41, "net_spin_μB": 2, "structure": "One Mo lies 0.39 Å outwards and 1.23 Å sideways from a site of Se, with 3 In at 2.63 and 2.91 (×2) Å and 2 Se at 2.65 and 2.75 Å. Around a taken site of Se, In–In has closed from 4.01 to 3.28 Å and In–In has closed from 4.01 to 3.52 Å. The sheet bends by 0.2 Å across the cell."}], "run_times": ["r²SCAN+rVV10 single point in our DFT code (36 atoms): 12 s on 4 vCPUs (AMD EPYC).", "r²SCAN+rVV10 rough relaxations of the search, up to eight in turn, in our DFT code, 28 runs (36 atoms): 64 to 3,360 s each on 4 vCPUs (AMD EPYC 9755).", "relaxations with a learned potential, and not DFT (36 atoms): 5 s on one shared H100.", "r²SCAN+rVV10 single point in our DFT code, 6 runs (144 atoms): 79 to 394 s each on 16 vCPUs (AMD EPYC, AMD EPYC 9755).", "r²SCAN+rVV10 relaxation in our DFT code, 14 runs (144 atoms): 452 to 1,125 s each on 16 vCPUs (AMD EPYC 9755, Intel Xeon 6975P-C).", "HSE06 single point in our DFT code (144 atoms): 15 s on one H200.", "HSE06 relaxation in our DFT code, 16 runs (144 atoms): 23 to 51 s each on one H100.", "r²SCAN+rVV10 relaxation in our DFT code, in which at least one calculation stopped for want of memory, 2 runs (144 atoms): 864 to 2,412 s each on 16 vCPUs (AMD EPYC 9755).", "r²SCAN+rVV10 relaxation in our DFT code, 2 runs (144 atoms): 31 to 55 s each on one H100.", "HSE06 search for a lower electronic state in our DFT code, 6 runs (144 atoms): 48 to 84 s each on one H100.", "r²SCAN+rVV10 search for a lower electronic state in our DFT code, 5 runs (144 atoms): 877 to 952 s each on 16 vCPUs (AMD EPYC 9755).", "screened hybrid single point in our DFT code (144 atoms): 53 s on one H200.", "screened hybrid single point with a search for a lower electronic state in our DFT code, 4 runs (144 atoms): 180 to 203 s each on one H100.", "rev-vdW-DF2 single point in our DFT code (144 atoms): 48 s on 16 vCPUs (AMD EPYC).", "rev-vdW-DF2 relaxation with a search for a lower electronic state in our DFT code, 4 runs (144 atoms): 710 to 854 s each on 16 vCPUs (AMD EPYC 9755).", "r²SCAN+rVV10 spin–orbit single point in our DFT code (144 atoms): 18 s on one H200.", "r²SCAN+rVV10 spin–orbit single point with a search for a lower electronic state in our DFT code, 4 runs (144 atoms): 56 to 105 s each on one H100."]}